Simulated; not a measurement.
{"formula": "C5H4N2O7U", "space_group": "P2_1/c", "property": "Bader charges", "method": {"name": "r²SCAN+rVV10, with Bader's analysis of the density", "program": "our DFT code", "known_error": "In our tests on over 100 crystals, our DFT code's and VASP's mean charges of an element differed by 0.01 e in the median, and by about 0.3 e at most, in perchlorates, where our DFT code's match a calculation with all the electrons."}, "notes": ["Sites are numbered by element in the order of the structure's list, and are given only where an element's atoms differ by 0.05 e or more.", "A Bader charge is not an oxidation state: in a salt it's usually smaller, and in an alloy it also counts how the atoms share the space.", "Our own script averages the atoms' charges, and gives any maximum of the density on a bond between two like atoms of a non-metal or metalloid to those atoms.", "The values leave out spin–orbit coupling.", "The remaining notes are on the crystal's structure and ground state.", "Where empty 5f levels set the gap, that in r²SCAN+rVV10 can be far narrower than a hybrid functional's, and we haven't tested it against measurement.", "With spin–orbit coupling a gap in r²SCAN+rVV10 is usually too narrow, so it needn't be nearer the real one than the gap without."], "caution": "The crystal's structure or ground state is in some doubt; see the notes after the results.", "values": {"mean_charges_e": {"U": 3.09, "C": 0.89, "O": -1.15, "N": -0.76, "H": 0.5}, "charges_of_unlike_sites_e": {"C1": 1.74, "C2": 0.5, "C3": 0.01, "C4": 0.46, "C5": 1.75, "O1": -1.26, "O2": -1.24, "O3": -0.88, "O4": -0.91, "O5": -1.24, "O6": -1.24, "O7": -1.25, "N1": -0.72, "N2": -0.81, "H1": 0.55, "H2": 0.15, "H3": 0.65, "H4": 0.64}, "mean_basin_volumes_Å3": {"U": 14.9, "C": 7.3, "O": 16.0, "N": 12.6, "H": 2.6}}, "structure": {"cell": {"a": 6.858, "b": 11.268, "c": 10.352, "beta": 91.11}, "sites": [["U", "4e", 0.2489, 0.1467, 0.1743], ["C", "4e", 0.0348, 0.0679, 0.699], ["C", "4e", 0.1257, 0.5372, 0.1433], ["C", "4e", 0.2577, 0.552, 0.0441], ["C", "4e", 0.2835, 0.6737, 0.0375], ["C", "4e", 0.4192, 0.7423, 0.9593], ["O", "4e", 0.0912, 0.1695, 0.6673], ["O", "4e", 0.1028, 0.5488, 0.7238], ["O", "4e", 0.1444, 0.1218, 0.0195], ["O", "4e", 0.3385, 0.1703, 0.3341], ["O", "4e", 0.4489, 0.6493, 0.4803], ["O", "4e", 0.4854, 0.5163, 0.6931], ["O", "4e", 0.4879, 0.1888, 0.6281], ["N", "4e", 0.0733, 0.6421, 0.1934], ["N", "4e", 0.1708, 0.7235, 0.1287], ["H", "4e", 0.1526, 0.6877, 0.6509], ["H", "4e", 0.3248, 0.0161, 0.487], ["H", "4e", 0.4844, 0.5682, 0.6167], ["H", "4e", 0.5192, 0.0702, 0.7326]], "relaxed_in": "r²SCAN+rVV10", "starting_structure": "a measured one from the Crystallography Open Database"}, "ground_state": {"method": "r²SCAN+rVV10", "program": "our DFT code", "energy_above_hull_meV_per_atom": 148, "magnetic_order": "none"}, "notes_on_the_results": {"notes": ["The remaining notes are on the crystal's structure and ground state.", "The ground state's band edges weren't searched for again with spin–orbit coupling, so its gap with that may be too wide."]}, "run_times": {"this_property": ["Our DFT code, r²SCAN+rVV10 single point with Bader charges (76 atoms, 54 k-points): 83 s on 16 vCPUs (Intel Xeon)."]}}